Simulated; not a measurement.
{"formula": "MoRh3Pt12", "space_group": "P4/mmm", "property": "Bader charges", "method": {"name": "r²SCAN, with Bader's analysis of the density", "program": "our DFT code", "known_error": "In our tests on over 100 crystals, our DFT code's and VASP's mean charges of an element differed by 0.01 e in the median, and by about 0.3 e at most, in perchlorates, where our DFT code's match a calculation with all the electrons."}, "notes": ["Sites are numbered by element in the order of the structure's list, and are given only where an element's atoms differ by 0.05 e or more.", "A Bader charge is not an oxidation state: in a salt it's usually smaller, and in an alloy it also counts how the atoms share the space.", "Our own script averages the atoms' charges, and gives any maximum of the density on a bond between two like atoms of a non-metal or metalloid to those atoms.", "Electrons between the atoms, as in an electride, count as an atom's unless the density has a maximum there.", "The values leave out spin–orbit coupling.", "The remaining notes are on the crystal's structure and ground state.", "The magnetic orders were compared without spin–orbit coupling, which is strong on Rh, and can change which is lowest."], "caution": "The crystal's structure or ground state is in some doubt; see the notes after the results.", "values": {"mean_charges_e": {"Mo": 1.29, "Rh": 0.24, "Pt": -0.17}, "charges_of_unlike_sites_e": {"Rh1": 0.28, "Rh2": 0.23, "Pt1": -0.35, "Pt2": -0.09, "Pt3": -0.12, "Pt4": -0.25, "Pt5": -0.09}, "mean_basin_volumes_Å3": {"Mo": 12.0, "Rh": 13.6, "Pt": 15.6}}, "structure": {"cell": {"a": 3.918, "c": 15.645}, "sites": [["Mo", "1a", 0, 0, 0], ["Rh", "1b", 0, 0, 0.5], ["Rh", "2g", 0, 0, 0.2534], ["Pt", "1c", 0.5, 0.5, 0], ["Pt", "1d", 0.5, 0.5, 0.5], ["Pt", "2h", 0.5, 0.5, 0.2496], ["Pt", "4i", 0, 0.5, 0.1229], ["Pt", "4i", 0, 0.5, 0.3757]], "relaxed_in": "r²SCAN", "starting_structure": "a calculated one from the Alexandria database"}, "ground_state": {"method": "r²SCAN", "program": "our DFT code", "energy_above_hull_meV_per_atom": 56, "magnetic_order": "ferrimagnetic", "kind_of_order_is_decided_in_this_method": false}, "notes_on_the_results": {"notes": ["The remaining notes are on the crystal's structure and ground state.", "The magnetic order is undecided, since the lowest states are too close to rank with confidence. DFT often gives a metal weak moments that the real one lacks, so this one's may not be real."]}, "run_times": {"this_property": ["Our DFT code, r²SCAN single point with Bader charges (16 atoms, 864 k-points, spin-polarised): 2.6 min on 16 vCPUs (Intel Xeon)."]}}